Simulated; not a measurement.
{"formula": "SiB6", "space_group": "Pm-3m", "property": "the elastic constants, and the bulk, shear and Young's moduli", "method": {"name": "small strains, starting from the crystal as relaxed in BLYP", "program": "our DFT code", "run_in": "BLYP", "as_run": ["Our DFT code strained the relaxed crystal, in BLYP."], "by_quantity": ["elastic constant C₁₁, elastic constant C₁₂, elastic constant C₁₃, elastic constant C₃₃, elastic constant C₄₄, elastic constant C₆₆: BLYP; from a calculation that gave no moduli"], "in_general": "The cell is strained slightly along each independent direction, its atoms are relaxed, and the elastic constants are read from the stresses, in the ground state's own method and magnetic order. The moduli are Hill's means for a dense polycrystal at 0 K. They say how a perfect crystal gives at first, and nothing of when it yields or breaks. Our DFT code, VASP or ABINIT gives the forces and stresses, and our own scripts fit the constants to them. Outside our DFT code they also relax the atoms, and they correct VASP's stress for its cutoff."}, "notes": ["Our DFT code strained the relaxed crystal, in BLYP."], "caution": "Some of these results are doubtful; see the notes after them.", "structure": {"cell": {"a": 4.165}, "sites": [["Si", "1a", 0, 0, 0], ["B", "6f", 0.2005, 0.5, 0.5]], "relaxed_in": "BLYP", "starting_structure": "a calculated one from the Materials Project"}, "values": {"bulk_modulus_in_GPa": null, "shear_modulus_in_GPa": null, "Young's_modulus_in_GPa": null}, "notes_on_the_results": {"notes": ["Elastic constants in GPa (atoms relaxed under strains of about 2%): C₁₁ = 385, C₁₂ = 19.1, C₄₄ = −3.0.", "The crystal is mechanically unstable, and has no moduli: the strain ε₆ lowers its energy."], "on_the_method": {"caveats": ["The crystal is mechanically unstable, and has no moduli: the strain ε₆ lowers its energy.", "This cubic structure comes from an early report, and calculations find it mechanically unstable. Real SiB₆ is a far larger, disordered orthorhombic crystal."]}}, "run_times": {"this_calculation": ["Our DFT code, BLYP relaxation in a fixed cell for the elastic constants, 2 runs (7 atoms, 16×16×16 k-mesh, 5 steps): 15 s each on 16 vCPUs (Intel Xeon)."]}}